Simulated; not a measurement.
{"formula": "RbHgF2", "space_group": "Pm", "property": "orbital make-up of the electronic states", "method": {"name": "r²SCAN, with Löwdin's projections of the states", "program": "our DFT code", "known_error": "In our tests on 61 crystals, our DFT code and VASP agreed within 0.05 eV on a centre and 1 point on a share nine times in ten, but another choice of orbitals often changes a share by 10 to 60% of itself, and typically moves a centre by 0.1 eV, or by 0.3 for an early metal's d and 0.7 for a metal's p."}, "notes": ["Our DFT code projects the states on free atoms' orbitals, made orthogonal by Löwdin's method, and our own script averages over energy, so counts and shares are approximate.", "A shell's centre is the mean energy of the middle 80% of its filled states, over all its element's atoms, and its marks are the means around their 10% and 90% points. Its count includes its share of the bonds, so a formally empty shell has one too.", "What a shell has below the lowest energy that is counted, as in the 2s bands of N, O and F, is left out, so its count can be short.", "Energies are from the valence-band top, and states are counted down to −12 eV, or −17 for Rb 4p and Hg 5d. A shell may have gaps between its marks, so its centre is a mean and needn't be a level. Weight in a distant band can pull a mark far out, and the centre too.", "The shares of the highest filled and the lowest empty state are means over any states that are degenerate with them. Those within 0.3 eV can differ, since a flatter band nearby can outweigh that state.", "These states are calculated without spin–orbit coupling, which would split Hg 5d and Rb 4p.", "The remaining notes are on the crystal's structure and ground state.", "The gap of a halide in r²SCAN is typically 25 to 35% too narrow, by our tests."], "caution": "Some of these results are doubtful; see the notes after them.", "values": {"filled_shells": {"Rb 4p": {"electrons_per_atom": 6.0, "centre_eV": -8.71, "lower_mark_eV": -9.0, "upper_mark_eV": -8.4}, "Hg 5d": {"electrons_per_atom": 9.9, "centre_eV": -5.04, "lower_mark_eV": -6.1, "upper_mark_eV": -3.2}, "F 2p": {"electrons_per_atom": 5.8, "centre_eV": -2.25, "lower_mark_eV": -4.4, "upper_mark_eV": -1.4}}, "shares_within_0.3_eV_of_the_valence_band_top_percent": {"F 2p": 35, "Hg 5d": 3, "the rest": 62}, "shares_within_0.3_eV_of_the_conduction_band_bottom_percent": {"F 2p": 15, "Hg 5d": 4, "the rest": 80}, "shares_of_the_highest_filled_state_percent": {"F 2p": 32, "Hg 5d": 4, "the rest": 64}, "shares_of_the_lowest_empty_state_percent": {"F 2p": 14, "Hg 5d": 4, "the rest": 82}}, "structure": {"cell": {"a": 7.428, "b": 3.652, "c": 7.079, "beta": 105.39}, "sites": [["Rb", "1a", 0, 0, 0], ["Rb", "1b", 0.3805, 0.5, 0.6711], ["Hg", "1a", 0.5975, 0, 0.1831], ["Hg", "1a", 0.8913, 0, 0.4685], ["F", "1a", 0.1752, 0, 0.4129], ["F", "1a", 0.3489, 0, -0.0436], ["F", "1b", -0.002, 0.5, 0.6893], ["F", "1b", 0.7053, 0.5, -0.01]], "relaxed_in": "r²SCAN", "starting_structure": "a calculated one from the Alexandria database"}, "ground_state": {"method": "r²SCAN", "program": "our DFT code", "energy_above_hull_meV_per_atom": 56, "magnetic_order": "none"}, "notes_on_the_results": {"notes": ["The highest energy at which Rb 4p holds most of the states is −8.31 eV, and the next band begins 1.55 eV above that.", "The rest of the states lies in shells that aren't named, such as most elements' outer s, or in no orbital, as between the atoms. At the valence-band top and conduction-band bottom it is so large that the named shells are a poor description. Most metals' empty p shells aren't projected on, so their neighbours' counts and shares take in part of that weight.", "The remaining notes are on the crystal's structure and ground state.", "The crystal's relaxation moved far from the starting structure."]}, "run_times": {"this_property": ["Our DFT code, r²SCAN single point with density of states (8 atoms, 112 k-points, 960-point k-mesh for the density of states): 33 s on 16 vCPUs (Intel Xeon)."]}}